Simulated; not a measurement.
{"material": "amorphous Si₆₆La₃₄ oxide", "family": "silicate glasses and oxynitrides", "design": {"base": "Si", "second": "La", "second_percent": 34, "third": null, "third_percent": 0, "fourth": null, "fourth_percent": 0, "nitrogen": 0}, "nominal_atomic_percent": {"La": 12.01, "O": 64.66, "Si": 23.32}, "method": "One cell of this glass, which learned potentials quenched from the melt and DFT then relaxed. One cell's values scatter about the glass's. Springs kept the hot anions from pairing. So fast a quench leaves more disorder than a real glass has, and the composition may really crystallise or unmix. VASP then calculated the cells in r²SCAN+rVV10 at one k-point, without spin. A learned potential proposes how the ions follow a strain or a field, and directions in which it slides are pinned. That can leave one cell's modulus a fifth too high. The moduli are Voigt's averages, an upper bound. Neighbours are counted within 1.32 times the cation's usual distance to its three nearest anions, and their means are over the cations. The mean bond length averages each kind of bond's median. The formation energy is from the elements' crystals and molecules, with no correction. The electrons' responses are plain r²SCAN's. The spectrum is of independent electrons on a finer mesh, with the empty bands raised by HSE06's shift. Tauc's line is fitted where α is 30,000 to 200,000 per cm, and no gap is given where it ends well below the cells' lowest transitions. The index is at 633 nm, from ε∞ in a finite field, with that spectrum's dispersion.", "check_against_measurements": {"summary": "Against measurements on dense films and bulk glasses of oxides and oxynitrides, this method's mean error, and its root-mean-square error in a change, were: density 1% low and 5% (45 cases); Young's modulus 18% low and 21% (29 cases); index 1% high and 3% (34 cases); dielectric constant κ 3% low and 37% (76 cases); Tauc gap 13% low and 23% (31 cases, and 1 with no value). Over amorphous materials of all sorts, they were 1% high and 2% for 50 bond lengths, and 1% high and 13% for 53 coordination numbers. No formation energy or thermal conductivity was compared.", "properties": {"density": {"bar": "met", "least_change_taken_as_resolved": "12%"}, "Young's modulus": {"bar": "missed, with an error in a change of 21% (23% among films), against a bar of 11% and 64% for predicting no change", "least_change_taken_as_resolved": "26%"}, "refractive index": {"bar": "missed, with an error in a change of 4.1% among films, against a bar of 3.5% and 19% for predicting no change", "least_change_taken_as_resolved": "7%"}, "dielectric constant κ": {"bar": "missed, with an error in a change of 37% (45% among films), against a bar of 15% and 90% for predicting no change", "least_change_taken_as_resolved": "57%"}, "Tauc gap": {"bar": "missed, with an error in a change of 23%, against a bar of 9% and 39% for predicting no change", "least_change_taken_as_resolved": "26%"}, "mean bond length": {"bar": "missed, with an error in a change of 2.7% among films, against a bar of 2% and 22% for predicting no change", "least_change_taken_as_resolved": "4%"}, "mean coordination number": {"bar": "missed, with an error in a change of 13% (15% among films), against a bar of 10% and 69% for predicting no change", "least_change_taken_as_resolved": "17%"}}}, "known_limit": "In the comparison with measurements, five of nine films with much La or Zr had a calculated κ of 1.6 to 1.8 times the measured one, though two of LaLuO₃ had a third too little. So a rise in κ that comes from adding either may not be real.", "atoms_in_the_cell": {"La": 12, "O": 64, "Si": 23}, "density_g_per_cm3": 3.941, "youngs_modulus_gpa": 81.936, "mean_coordination": 5.057, "mean_bond_length_angstrom": 2.037, "formation_energy_ev_per_atom": -3.297, "bulk_modulus_gpa": 57.208, "shear_modulus_gpa": 32.481, "failures": [], "structure_from_the_learned_potential": {"cubic_cell_side_angstrom": 11.214, "positions_angstrom": {"La": [[9.098, 6.107, 1.813], [2.517, 1.658, 9.464], [10.1, 6.54, 9.352], [7.982, 1.329, 11.021], [4.861, 10.289, 0.927], [7.687, 9.013, 3.889], [3.193, 5.004, 3.15], [10.545, 10.56, 8.959], [5.219, 4.469, 6.451], [1.798, 7.408, 0.896], [8.99, 5.061, 5.369], [6.333, 1.981, 3.58]], "O": [[10.256, 6.762, 4.304], [3.633, 5.415, 9.766], [8.062, 0.497, 6.413], [7.768, 8.432, 6.196], [9.121, 8.476, 1.82], [6.142, 5.204, 9.165], [10.561, 5.858, 7.146], [5.408, 10.064, 7.851], [9.325, 10.836, 0.329], [2.644, 9.616, 0.369], [6.841, 4.216, 4.227], [6.137, 8.447, 1.906], [4.731, 3.278, 2.359], [0.34, 8.846, 7.778], [7.169, 5.842, 6.616], [9.598, 4.253, 9.34], [1.361, 4.017, 10.006], [1.204, 0.487, 7.89], [1.473, 10.187, 5.744], [4.588, 9.643, 5.416], [3.639, 3.421, 5.041], [8.914, 2.147, 4.615], [8.356, 2.968, 7.365], [5.8, 1.347, 1.088], [5.738, 7.133, 10.891], [4.38, 3.321, 8.493], [10.937, 5.448, 0.462], [5.332, 3.61, 11.014], [10.096, 8.614, 10.492], [0.842, 5.019, 5.259], [7.698, 6.572, 3.853], [0.246, 9.492, 1.242], [2.104, 2.573, 3.191], [7.432, 7.402, 8.692], [3.977, 0.9, 4.373], [3.94, 6.942, 1.592], [2.173, 4.951, 1.069], [9.714, 1.606, 9.106], [6.665, 10.607, 10.29], [1.421, 6.612, 3.187], [1.336, 6.651, 9.783], [4.999, 5.984, 4.374], [8.154, 6.157, 10.836], [1.91, 4.997, 7.698], [8.324, 2.169, 2.045], [3.007, 8.778, 7.335], [3.283, 2.039, 0.405], [9.068, 10.773, 4.114], [6.163, 2.325, 6.113], [1.347, 7.569, 5.643], [10.839, 1.727, 3.033], [10.589, 0.557, 6.106], [0.542, 2.848, 0.963], [4.322, 0.297, 9.693], [6.637, 1.184, 8.504], [5.331, 7.617, 7.032], [6.263, 5.766, 1.974], [1.747, 1.62, 5.586], [9.664, 4.179, 3.15], [0.925, 0.083, 10.517], [1.546, 0.446, 1.828], [3.635, 9.94, 2.878], [6.001, 10.81, 3.559], [11.006, 3.34, 7.248]], "Si": [[2.887, 2.09, 4.569], [0.979, 0.408, 6.309], [5.508, 7.099, 1.308], [9.727, 3.038, 8.339], [0.607, 6.596, 4.575], [9.876, 9.365, 0.714], [4.463, 10.535, 4.068], [7.273, 1.744, 7.104], [1.368, 10.558, 0.661], [4.695, 2.564, 0.908], [0.995, 1.892, 2.198], [6.383, 5.652, 3.632], [9.219, 0.625, 5.256], [5.732, 11.098, 9.063], [0.514, 4.785, 6.863], [9.473, 2.589, 3.094], [4.85, 4.326, 9.65], [6.976, 7.392, 7.079], [4.547, 9.048, 6.92], [2.09, 5.341, 9.295], [6.873, 6.474, 9.934], [0.886, 4.318, 0.372], [1.494, 8.816, 6.669]]}}, "structure_relaxed_by_dft": {"cubic_cell_side_angstrom": 11.202, "positions_angstrom": {"La": [[9.092, 6.1, 1.819], [2.535, 1.67, 9.447], [10.104, 6.538, 9.331], [7.964, 1.324, 11.016], [4.86, 10.266, 0.925], [7.686, 9.004, 3.881], [3.185, 5.007, 3.145], [10.55, 10.56, 8.968], [5.196, 4.479, 6.452], [1.799, 7.404, 0.889], [8.979, 5.027, 5.359], [6.323, 1.967, 3.594]], "O": [[10.232, 6.738, 4.291], [3.643, 5.398, 9.758], [8.035, 0.501, 6.401], [7.716, 8.432, 6.167], [9.124, 8.469, 1.83], [6.154, 5.196, 9.153], [10.561, 5.843, 7.128], [5.401, 10.039, 7.853], [9.329, 10.837, 0.333], [2.654, 9.604, 0.361], [6.839, 4.199, 4.222], [6.142, 8.43, 1.907], [4.729, 3.282, 2.373], [0.299, 8.841, 7.76], [7.162, 5.83, 6.605], [9.6, 4.253, 9.331], [1.359, 4.017, 9.987], [1.21, 0.498, 7.884], [1.462, 10.178, 5.74], [4.551, 9.63, 5.427], [3.631, 3.43, 5.045], [8.916, 2.163, 4.618], [8.337, 2.972, 7.357], [5.781, 1.335, 1.097], [5.728, 7.136, 10.869], [4.386, 3.305, 8.493], [10.934, 5.46, 0.46], [5.36, 3.604, 11.013], [10.099, 8.605, 10.491], [0.856, 5.01, 5.235], [7.692, 6.556, 3.848], [0.259, 9.489, 1.249], [2.107, 2.585, 3.181], [7.425, 7.409, 8.674], [3.968, 0.903, 4.369], [3.937, 6.935, 1.591], [2.183, 4.947, 1.06], [9.689, 1.605, 9.097], [6.668, 10.584, 10.289], [1.412, 6.619, 3.168], [1.345, 6.647, 9.758], [4.996, 5.979, 4.369], [8.154, 6.156, 10.824], [1.926, 4.979, 7.674], [8.316, 2.167, 2.04], [2.979, 8.765, 7.35], [3.27, 2.077, 0.402], [9.048, 10.785, 4.097], [6.134, 2.332, 6.115], [1.334, 7.556, 5.638], [10.835, 1.713, 3.026], [10.567, 0.556, 6.114], [0.529, 2.852, 0.96], [4.322, 0.292, 9.699], [6.635, 1.178, 8.507], [5.302, 7.586, 7.037], [6.257, 5.746, 1.962], [1.732, 1.627, 5.573], [9.673, 4.174, 3.135], [0.937, 0.1, 10.516], [1.571, 0.45, 1.832], [3.629, 9.923, 2.873], [5.995, 10.791, 3.579], [10.987, 3.325, 7.224]], "Si": [[2.881, 2.098, 4.563], [0.971, 0.412, 6.302], [5.507, 7.084, 1.3], [9.713, 3.038, 8.326], [0.599, 6.587, 4.562], [9.875, 9.362, 0.723], [4.448, 10.518, 4.076], [7.252, 1.748, 7.099], [1.382, 10.553, 0.666], [4.694, 2.57, 0.918], [1.001, 1.895, 2.19], [6.377, 5.635, 3.624], [9.203, 0.632, 5.256], [5.731, 11.075, 9.06], [0.525, 4.766, 6.84], [9.472, 2.581, 3.088], [4.867, 4.314, 9.648], [6.952, 7.38, 7.066], [4.523, 9.025, 6.929], [2.104, 5.334, 9.273], [6.874, 6.478, 9.919], [0.889, 4.318, 0.365], [1.474, 8.805, 6.665]]}}, "run_times": ["melt and quench on the learned potential PET-MAD-S 1.6, 3 runs (99 atoms): 3,609 to 3,661 s each on 4 vCPUs (Intel Xeon).", "r²SCAN+rVV10 relaxation in VASP, 6 runs (99 to 102 atoms): 369 to 3,489 s each on 16 vCPUs (AMD EPYC, Intel Xeon).", "r²SCAN response to a field in VASP, 4 runs (99 to 102 atoms): 1,218 to 2,830 s each on 16 vCPUs (AMD EPYC, Intel Xeon).", "r²SCAN response to a field in VASP (again, by damped steps, as the Born charges had missed their sum rule), 2 runs (99 atoms): 2,018 to 2,882 s each on 16 vCPUs (AMD EPYC).", "r²SCAN+rVV10 force constants in VASP, 4 runs (99 to 102 atoms): 503 to 2,065 s each on 16 vCPUs (AMD EPYC, Intel Xeon).", "r²SCAN+rVV10 elastic constants in VASP, 6 runs (99 to 102 atoms): 940 to 2,264 s each on 16 vCPUs (AMD EPYC, Intel Xeon).", "HSE06 levels in VASP, 4 runs (99 to 102 atoms): 183 to 372 s each on 16 vCPUs (AMD EPYC, Intel Xeon).", "r²SCAN optical spectrum in VASP, 4 runs (99 to 102 atoms): 599 to 1,083 s each on 16 vCPUs (AMD EPYC, Intel Xeon).", "melt and quench on the learned potential PET-MAD-S 1.6 (with VASP's single points, to correct its pressure), 3 runs (99 to 102 atoms): 5,631 to 5,683 s each on 4 vCPUs (AMD EPYC)."]}